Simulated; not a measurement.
{"material": "ZrCr₂ on GaN(10-10)", "family": "contacts to nitride semiconductors", "design": {"semiconductor": "GaN", "face": "(10-10)", "contact": "ZrCr2"}, "name": "ZrCr₂ on GaN(10-10)", "semiconductor": "GaN", "semiconductor_face": "(10-10)", "contact": "ZrCr2", "contact_structure": "relaxed from COD 1524738", "contact_space_group": "Fd-3m", "spin": "none, so any magnetic order is left out", "terminating_element": null, "segregated_element": null, "method": "Periodic cells of alternating semiconductor and contact, each with two interfaces and its own orientation of the contact, which takes the strain. The learned potential PET-MAD chose each cell's endings and arrangement. Our DFT code then relaxed all but the semiconductor's middle in r²SCAN (PAW, 480 eV). A barrier joins r²SCAN's Fermi level to the bulk's HSE06 band edges through the electrostatic potential in that middle, with spin–orbit coupling in the valence edge. It and the interface energy are means of the cell's two interfaces. The interface energy is against the bulk semiconductor and the strained contact, whose strain energy is the learned potential's, at the chemical potentials given, which are in the middle of any range that is left free, and against the pure element for any added atoms. That with no reservoir has each cell at the potentials that favour it least, of those that the two crystals allow. A relaxation has settled once its forces are under 0.12 eV/Å and the next step promises under 0.03 eV, or once they are under 0.35 eV/Å and two steps have gained under 0.03 eV.", "check_against_measurements": {"summary": "This method failed its comparison with measurements on such contacts. Against published electron barriers of 13 contacts on GaN and AlN, it was 1.16 eV off (root mean square), though studies of n-type and p-type layers differ by more than that among themselves. Within one study, the difference between two contacts was 1.00 eV off, which is worse than the 0.42 eV of predicting none. AlGaN₂, BN, most compounds and interface energies are unchecked. That comparison came before the search was made to favour stoichiometric faces, and a rerun of most of its cases was still worse than predicting none. The calculated gaps of GaN and AlN are 3.15 and 5.61 eV, against a measured 3.43 (Liu et al., MRS Proceedings) and 6.02 (Physical Review B 82, 075208, 2010). So these values are this method's, and aren't known to be a real contact's.", "properties": {}}, "notes": ["with one cell, the barrier is that of the arrangement found, and another search could give a different one", "every interface is clean and at 0 K; the search lets the outer 3 to 4 Å of each crystal mix, which for a reactive metal can take up most or all of the contact, as that may be only 11 Å thick", "the search is short and can miss the lowest arrangement, and the barriers have no image lowering or band bending", "the k-mesh is shifted to leave out the zone's centre, so states at a band's very edge aren't sampled; a negative barrier means that the Fermi level lies in the band, and its size is rough", "VASP supplied the band edges' small steps from the k-mesh to the true extrema, and the spin–orbit shift", "in choosing the cells, any more or less N than a stoichiometric face has was priced at whichever end of the semiconductor's range of chemical potentials favours it least"], "electron_barrier_eV": 0.79, "hole_barrier_eV": 2.36, "hse06_band_gap_eV": 3.15, "interface_energy_J_per_m2": 0.45, "interface_energy_with_no_reservoir_J_per_m2": 0.66, "values_are": "means over the cells", "cells_without_a_result": 0, "barrier_standard_error_eV": 0.27, "barrier_standard_error_is": "from the 0.27 eV by which such a contact's cells usually scatter", "chemical_potentials_against_the_elements_eV": {"Ga": -0.65, "N": -0.65, "Zr": 0.0, "Cr": 0.0}, "cells": [{"contact_face": "(100)", "contact_strains_percent": [3.3, -4.9], "area_angstrom2": 49.7, "formula": "Cr27Ga40N42Zr16", "electron_barrier_eV": 0.79, "hole_barrier_eV": 2.36, "interface_energy_J_per_m2": 0.45, "rough_electron_barriers_at_the_semiconductors_upper_and_lower_faces_from_the_field_in_its_middle_eV": [0.58, 1.01], "k_mesh": [6, 4, 1], "largest_force_eV_per_angstrom": 0.237, "relaxation_settled": true, "thickest_mixed_layer_angstrom": 1.4, "contact_atoms": 43, "contact_atoms_over_3.6_angstrom_from_the_semiconductors": 19, "structure_from_the_learned_potential": {"lattice_angstrom": [[0.0, 5.194, 0.0], [-9.565, 0.0, 0.0], [4.073, 0.007, 31.946]], "species": ["Cr", "Cr", "Cr", "Cr", "Zr", "Zr", "Cr", "Ga", "Cr", "Cr", "Zr", "N", "N", "N", "Zr", "Ga", "Ga", "N", "N", "Ga", "N", "N", "N", "Ga", "Ga", "N", "Ga", "Ga", "N", "Ga", "N", "Ga", "N", "Ga", "N", "Ga", "N", "Ga", "N", "Ga", "N", "Ga", "N", "Ga", "N", "Ga", "N", "Ga", "N", "Ga", "N", "Ga", "N", "Ga", "N", "Ga", "N", "Ga", "N", "Ga", "N", "Ga", "N", "Ga", "N", "Ga", "N", "Ga", "N", "Ga", "N", "Ga", "N", "Ga", "N", "Ga", "Ga", "N", "N", "Ga", "N", "N", "Ga", "N", "N", "Ga", "Ga", "Ga", "Ga", "Ga", "N", "N", "Zr", "Zr", "N", "Cr", "Cr", "Cr", "Cr", "Zr", "Zr", "Cr", "Cr", "Cr", "Cr", "Zr", "Zr", "Cr", "Cr", "Cr", "Cr", "Zr", "Zr", "Cr", "Cr", "Cr", "Cr", "Zr", "Zr", "Cr", "Cr", "Cr", "Cr", "Zr", "Zr"], "cartesian_positions_angstrom": [[-5.179, 2.598, -12.22], [-7.464, 2.696, -12.063], [-2.617, 2.582, -12.016], [-0.255, 2.685, -11.885], [-6.273, 0.05, -11.204], [-1.496, 5.183, -10.936], [-3.924, 1.382, -10.49], [-3.957, 3.908, -10.385], [-8.607, 1.429, -10.249], [-8.724, 3.984, -10.044], [-6.302, 2.581, -9.356], [-7.022, 0.55, -9.265], [-0.205, 0.442, -9.217], [-2.916, 0.681, -9.188], [-1.557, 2.373, -8.983], [-3.173, 5.155, -7.386], [-6.462, 5.191, -7.41], [-0.069, 3.196, -7.403], [-3.052, 3.222, -7.375], [-0.028, 5.144, -7.329], [-6.36, 3.245, -7.343], [-4.806, 0.629, -6.55], [-1.605, 0.662, -6.426], [-4.705, 2.599, -6.502], [-8.009, 2.58, -6.485], [-8.012, 0.624, -6.436], [-1.587, 2.615, -6.261], [-4.79, -0.0, -4.634], [-4.768, 3.226, -4.643], [-1.594, 0.022, -4.567], [-1.588, 3.274, -4.515], [-7.973, -0.009, -4.591], [-7.981, 3.226, -4.632], [-6.377, 2.599, -3.682], [-6.377, 0.642, -3.682], [-3.188, 2.599, -3.682], [-3.188, 0.642, -3.682], [0.0, 2.599, -3.682], [0.0, 0.642, -3.682], [-3.188, 0.002, -1.841], [-3.188, 3.239, -1.841], [0.0, 0.002, -1.841], [0.0, 3.239, -1.841], [-6.377, 0.002, -1.841], [-6.377, 3.239, -1.841], [-4.783, 2.599, -0.92], [-4.783, 0.642, -0.92], [-1.594, 2.599, -0.92], [-1.594, 0.642, -0.92], [-7.971, 2.599, -0.92], [-7.971, 0.642, -0.92], [-1.594, 0.002, 0.92], [-1.594, 3.239, 0.92], [-7.971, 0.002, 0.92], [-7.971, 3.239, 0.92], [-4.783, 0.002, 0.92], [-4.783, 3.239, 0.92], [-3.188, 2.599, 1.841], [-3.188, 0.642, 1.841], [0.0, 2.599, 1.841], [0.0, 0.642, 1.841], [-6.377, 2.599, 1.841], [-6.377, 0.642, 1.841], [0.0, 0.002, 3.682], [0.0, 3.239, 3.682], [-6.377, 0.002, 3.682], [-6.377, 3.239, 3.682], [-3.188, 0.002, 3.682], [-3.188, 3.239, 3.682], [-1.596, 2.601, 4.546], [-1.592, 0.658, 4.58], [-7.964, 2.596, 4.567], [-7.974, 0.644, 4.626], [-4.783, 2.586, 4.632], [-4.787, 0.626, 4.612], [-1.599, 5.23, 6.385], [-4.796, 5.155, 6.419], [-1.61, 3.281, 6.365], [-7.935, 3.267, 6.397], [-7.982, 5.222, 6.469], [-4.776, 3.198, 6.618], [-3.196, 0.608, 7.279], [-0.009, 2.757, 7.27], [-6.373, 0.602, 7.372], [-0.034, 0.744, 7.394], [-3.05, 2.54, 7.398], [-6.474, 2.555, 7.444], [-0.284, 4.81, 9.02], [-3.363, 0.122, 9.147], [-5.956, 0.165, 9.202], [-2.415, 2.543, 9.398], [-6.906, 2.733, 9.472], [-9.187, 2.262, 9.898], [-4.647, 2.745, 9.995], [-8.123, 0.235, 10.072], [-2.119, 3.878, 10.802], [-2.126, 1.348, 10.87], [-7.052, 3.985, 10.974], [-6.945, 1.44, 11.082], [-4.582, 0.095, 11.693], [-9.373, 5.136, 11.846], [-0.987, 2.593, 12.636], [-3.362, 2.656, 12.651], [-8.15, 2.646, 12.739], [-5.7, 2.686, 12.762], [-2.191, 5.219, 13.558], [-6.936, 5.254, 13.681], [-9.348, 3.911, 14.516], [-4.563, 3.967, 14.51], [-9.349, 1.322, 14.51], [-4.554, 1.341, 14.506], [-2.184, 2.624, 15.352], [-6.936, 2.641, 15.437], [-8.134, 5.22, 16.329], [-3.39, 5.237, 16.296], [-0.964, 5.212, 16.256], [-5.77, 5.243, 16.377], [-9.323, 2.611, 17.202], [-4.578, 2.655, 17.255], [-6.94, 1.311, 18.165], [-2.193, 1.294, 18.004], [-6.93, 3.911, 18.206], [-2.197, 3.923, 18.064], [-9.323, 5.206, 18.941], [-4.595, 5.291, 19.067]]}, "structure_relaxed_in_r2scan": {"lattice_angstrom": [[0.0, 5.194, 0.0], [-9.565, 0.0, 0.0], [3.992, 0.023, 31.951]], "species": ["Cr", "Cr", "Cr", "Cr", "Zr", "Zr", "Cr", "Ga", "Cr", "Cr", "Zr", "N", "N", "N", "Zr", "Ga", "Ga", "N", "N", "Ga", "N", "N", "N", "Ga", "Ga", "N", "Ga", "Ga", "N", "Ga", "N", "Ga", "N", "Ga", "N", "Ga", "N", "Ga", "N", "Ga", "N", "Ga", "N", "Ga", "N", "Ga", "N", "Ga", "N", "Ga", "N", "Ga", "N", "Ga", "N", "Ga", "N", "Ga", "N", "Ga", "N", "Ga", "N", "Ga", "N", "Ga", "N", "Ga", "N", "Ga", "N", "Ga", "N", "Ga", "N", "Ga", "Ga", "N", "N", "Ga", "N", "N", "Ga", "N", "N", "Ga", "Ga", "Ga", "Ga", "Ga", "N", "N", "Zr", "Zr", "N", "Cr", "Cr", "Cr", "Cr", "Zr", "Zr", "Cr", "Cr", "Cr", "Cr", "Zr", "Zr", "Cr", "Cr", "Cr", "Cr", "Zr", "Zr", "Cr", "Cr", "Cr", "Cr", "Zr", "Zr", "Cr", "Cr", "Cr", "Cr", "Zr", "Zr"], "cartesian_positions_angstrom": [[-5.116, 2.568, -12.241], [-7.42, 2.671, -12.072], [-2.569, 2.573, -12.037], [-0.185, 2.657, -11.904], [-6.232, 0.002, -11.216], [-1.418, 5.187, -10.94], [-3.881, 1.368, -10.49], [-3.919, 3.881, -10.395], [-8.532, 1.435, -10.296], [-8.622, 4.047, -10.058], [-6.283, 2.514, -9.377], [-7.03, 0.466, -9.27], [-0.161, 0.478, -9.202], [-2.852, 0.72, -9.178], [-1.431, 2.356, -9.016], [-3.167, 5.16, -7.4], [-6.476, 5.161, -7.412], [-0.078, 3.211, -7.346], [-3.057, 3.233, -7.371], [-0.026, 5.15, -7.324], [-6.369, 3.224, -7.34], [-4.811, 0.629, -6.55], [-1.608, 0.672, -6.412], [-4.706, 2.602, -6.516], [-8.011, 2.581, -6.482], [-8.01, 0.628, -6.422], [-1.602, 2.628, -6.267], [-4.791, 0.001, -4.653], [-4.769, 3.229, -4.631], [-1.595, 0.021, -4.58], [-1.591, 3.274, -4.5], [-7.973, -0.01, -4.597], [-7.977, 3.228, -4.61], [-6.377, 2.599, -3.682], [-6.377, 0.642, -3.682], [-3.188, 2.599, -3.682], [-3.188, 0.642, -3.682], [0.0, 2.599, -3.682], [0.0, 0.642, -3.682], [-3.188, 0.002, -1.841], [-3.188, 3.239, -1.841], [0.0, 0.002, -1.841], [0.0, 3.239, -1.841], [-6.377, 0.002, -1.841], [-6.377, 3.239, -1.841], [-4.783, 2.599, -0.92], [-4.783, 0.642, -0.92], [-1.594, 2.599, -0.92], [-1.594, 0.642, -0.92], [-7.971, 2.599, -0.92], [-7.971, 0.642, -0.92], [-1.594, 0.002, 0.92], [-1.594, 3.239, 0.92], [-7.971, 0.002, 0.92], [-7.971, 3.239, 0.92], [-4.783, 0.002, 0.92], [-4.783, 3.239, 0.92], [-3.188, 2.599, 1.841], [-3.188, 0.642, 1.841], [0.0, 2.599, 1.841], [0.0, 0.642, 1.841], [-6.377, 2.599, 1.841], [-6.377, 0.642, 1.841], [0.0, 0.002, 3.682], [0.0, 3.239, 3.682], [-6.377, 0.002, 3.682], [-6.377, 3.239, 3.682], [-3.188, 0.002, 3.682], [-3.188, 3.239, 3.682], [-1.595, 2.601, 4.562], [-1.592, 0.658, 4.567], [-7.964, 2.596, 4.586], [-7.973, 0.644, 4.618], [-4.784, 2.59, 4.648], [-4.786, 0.631, 4.596], [-1.589, 5.231, 6.392], [-4.791, 5.163, 6.422], [-1.607, 3.281, 6.368], [-7.936, 3.265, 6.396], [-7.982, 5.217, 6.485], [-4.775, 3.2, 6.582], [-3.191, 0.622, 7.266], [-0.009, 2.747, 7.308], [-6.362, 0.611, 7.362], [-0.033, 0.715, 7.383], [-3.055, 2.547, 7.4], [-6.475, 2.563, 7.463], [-0.325, 4.84, 9.059], [-3.334, 0.108, 9.142], [-5.906, 0.134, 9.19], [-2.442, 2.548, 9.421], [-6.929, 2.735, 9.464], [-9.129, 2.295, 9.91], [-4.654, 2.729, 9.991], [-8.144, 0.268, 10.089], [-2.123, 3.909, 10.809], [-2.125, 1.365, 10.867], [-7.01, 3.981, 10.985], [-6.941, 1.426, 11.074], [-4.579, 0.098, 11.708], [-9.378, 5.111, 11.835], [-0.996, 2.579, 12.652], [-3.383, 2.643, 12.67], [-8.181, 2.64, 12.763], [-5.756, 2.698, 12.725], [-2.207, 5.214, 13.544], [-6.964, 5.255, 13.646], [-9.354, 3.915, 14.507], [-4.577, 3.981, 14.496], [-9.376, 1.319, 14.506], [-4.571, 1.356, 14.477], [-2.202, 2.628, 15.344], [-6.956, 2.649, 15.41], [-8.148, 5.226, 16.316], [-3.404, 5.246, 16.279], [-0.994, 5.224, 16.257], [-5.778, 5.252, 16.33], [-9.342, 2.625, 17.185], [-4.596, 2.662, 17.229], [-6.969, 1.321, 18.137], [-2.209, 1.301, 18.027], [-6.964, 3.914, 18.173], [-2.202, 3.947, 18.06], [-9.326, 5.221, 18.939], [-4.636, 5.286, 19.04]]}}], "notes_on_the_results": {"notes": ["in cell 1 one or more of the contact's atoms have at least four N neighbours, as in their nitride, which the mixed layer's thickness can miss; the barrier is that of this reacted interface", "the search could add or remove atoms at the chemical potentials given, as if from a reservoir, and the interface energy includes what that gained; had the two crystals been their only source, with pure elements left over, the same cells would give 0.66 J/m², or less if those elements reacted in turn"]}, "run_times": ["structure search with the learned potential PET-MAD (125 atoms): 1,001 s on 16 vCPUs (AMD EPYC).", "r²SCAN relaxation in our DFT code (125 atoms): 293 s on 16 vCPUs (AMD EPYC).", "r²SCAN single point in our DFT code (125 atoms): 1,249 s on 16 vCPUs (AMD EPYC)."]}